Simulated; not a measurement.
{"formula": "U2ClF6", "space_group": "C2/m", "property": "magnetic ordering temperature, exchange couplings and magnons", "method": {"name": "r²SCAN+U (U = 1 eV on uranium) fit to collinear orders' energies, with a classical Monte Carlo", "program": "The DFT code and UppASD 6.0.2", "known_error": "Our tests had too few crystals with such spins to give its error."}, "notes": ["These values belong to the calculated collinear order, which may well not be the real one, and another order would have others.", "The couplings are from the energies of collinear orders, with the relaxed crystal held. 19 runs were made, in cells of up to 18 atoms. The k-meshes have 144 to 288 points.", "The Curie–Weiss temperature is much rougher than an ordering temperature, and can have the wrong sign where couplings compete.", "With the same couplings, quantum spins S would have mean-field and Curie–Weiss temperatures (S + 1)/S times as large as these classical ones.", "With a U the couplings and magnons may still be too strong. Classical spins order too low, which can hide that in the temperature.", "The remaining notes are on the crystal's structure and ground state.", "The ground state's moments on uranium are the spins alone, without the orbital moments that spin–orbit coupling brings. The real moments on uranium, and their order, may be quite different, or they may vanish.", "An order of f orbitals can distort a crystal far more here than it really does.", "In our tests on UO₂, CeO₂ and CeF₃, the gap in r²SCAN+U was about 1 to 3 eV too narrow (against the measured gaps in Chen and Kaltsoyannis, J. Phys. Chem. C 126, 11426, 2022; Lukens et al., Chemical Science, 2023; and Itoh et al., Journal of Luminescence, 2009).", "r²SCAN+U can choose the wrong magnetic order, or give one to a crystal that really has none."], "caution": "The crystal's structure or ground state is in some doubt; see the notes after the results.", "structure": {"cell": {"a": 8.323, "b": 9.424, "c": 4.189, "beta": 118.75}, "sites": [["U", "4g", 0, 0.2912, 0], ["Cl", "2a", 0, 0, 0], ["F", "4i", 0.3355, 0, 0.8045], ["F", "8j", 0.1671, 0.2828, 0.6715]], "relaxed_in": "r²SCAN+U (U = 1 eV on uranium)", "starting_structure": "a calculated one from the Alexandria database"}, "values": {"curie_temperature_K": null}, "ground_state": {"method": "r²SCAN+U", "program": "dft", "energy_above_hull_meV_per_atom": 28, "magnetic_order": "ferromagnetic", "kind_of_order_is_decided_in_this_method": false}, "notes_on_the_results": {"notes": ["Because of the f moments of U, none of the figures below is given as a value.", "They are fitted to E = −Σ J e·e over pairs of unit vectors, so a positive J favours parallel spins. There are 7 couplings, out to 6.3 Å, which take in those of longer bonds. Of the couplings, 5 are too small to tell from none, and taken as none. The fit misses the energies by 3.2 meV per spin, where those energies span 66 meV per spin. So large a misfit could hide weak couplings that matter, so the results are rough. The spins are U 2.5 μB, by the orders' net moments. In this method it is a metal, whose couplings can reach much further than these cells show, so the fit is rougher than an insulator's. Spin–orbit coupling is left out, and the functional describes the f moments of U badly, so what follows may be far from the truth.", "The chief couplings in meV, each with the first atom's number of such neighbours: U–U +12.1 (1 at 3.94 Å), +47.9 (1 at 5.49 Å).", "All of one atom's couplings add up to: U +60.0 meV.", "In the model this order is stable against every small turn, so no spiral, canting or other order lies lower.", "In a classical Monte Carlo (UppASD) it orders at 6.1 K, against 232 K in mean field. Its couplings of over a twentieth of the strongest join the spins only into chains. The Monte Carlo's figure then rests on what little holds the order together, and on the shape of the sample that was simulated, so it isn't given as a value. Whether and where the real crystal orders would also depend on quantum fluctuations and on the anisotropy, which is left out. The Curie–Weiss temperature is +232 K.", "Magnons, by UppASD's linear spin-wave theory without anisotropy: their band is 96 meV wide, and some spins twist almost freely, at least in one direction, so no stiffness is given for the long waves. The higher magnons would be broadened by the electrons' spin flips.", "The remaining notes are on the crystal's structure and ground state.", "The crystal's relaxation began in space group Immm with 9 atoms in the primitive cell, and didn't keep that symmetry.", "The magnetic order is undecided, since the lowest states are too close to rank with confidence."]}, "run_times": {"this_property": ["r²SCAN+U single point, 19 runs (spin-polarised): from 16 s (9 atoms, 288 k-points) to 6.3 min (18 atoms, 144 k-points) on 16 vCPUs, summing to 34 min.", "UppASD, classical Heisenberg Monte Carlo temperature scan with the model's ground state and spin waves (2 spins and 2 couplings per cell, supercells of some thousands of spins): 28 s on 16 vCPUs (AMD EPYC).", "Together these used 9.1 vCPU-hours."]}}